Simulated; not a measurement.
{"formula": "Ca3In2Si3O12", "space_group": "Ia-3d", "property": "infrared spectrum", "method": {"name": "r²SCAN, from the harmonic vibrations at Γ and the Born charges", "program": "dft", "known_error": "In our tests of r²SCAN on 200 measured infrared and Raman lines of 41 crystals, half of the frequencies were within 1.6% and nine in ten within 7%, soft ones worst, but no intensity was compared with a measurement."}, "notes": ["By symmetry, the optical modes are 3A1g + 8Eg + 14T2g, seen in Raman spectra alone; 17T1u, seen in infrared spectra alone; and 5A1u + 5A2g + 5A2u + 10Eu + 14T1g + 16T2u, seen in neither.", "Only a few kinds of bond are examined in naming a mode's motion, so it may also stretch others.", "The lines are at their harmonic, transverse frequencies. Stability away from Γ wasn't calculated. Intensities are areas, averaged over directions and for a mole of the formula as it's written. A relative one has the largest as 100, and is null where symmetry forbids the line. Only the main shares of the kinetic energy are given.", "The remaining notes are on the crystal's structure and ground state.", "The gap in r²SCAN is typically 20 to 30% too narrow, by our tests."], "values": {"infrared_active_lines": 17, "strongest_line_cm-1": 827, "its_intensity_km_per_mol": 4442, "total_intensity_km_per_mol": 14141, "highest_polar_longitudinal_frequency_cm-1": 978, "lines": [{"frequency_cm-1": 96, "symmetry": "T1u", "relative_intensity": 1, "raman_active": false, "kinetic_energy": "In 58%, Ca 22%"}, {"frequency_cm-1": 105, "symmetry": "T2u", "relative_intensity": null, "raman_active": false, "kinetic_energy": "In 61%, Ca 25%"}, {"frequency_cm-1": 119, "symmetry": "A2u", "relative_intensity": null, "raman_active": false, "kinetic_energy": "In 63%, O 29%"}, {"frequency_cm-1": 125, "symmetry": "T1u", "relative_intensity": 0, "raman_active": false, "kinetic_energy": "In 51%, O 24%, Ca 19%"}, {"frequency_cm-1": 126, "symmetry": "T2u", "relative_intensity": null, "raman_active": false, "kinetic_energy": "In 71%"}, {"frequency_cm-1": 143, "symmetry": "Eu", "relative_intensity": null, "raman_active": false, "kinetic_energy": "In 79%"}, {"frequency_cm-1": 150, "symmetry": "T2u", "relative_intensity": null, "raman_active": false, "kinetic_energy": "In 73%"}, {"frequency_cm-1": 157, "symmetry": "A2g", "relative_intensity": null, "raman_active": false, "kinetic_energy": "Ca 41%, O 41%, Si 18%", "motion": "shifts SiO₄ groups"}, {"frequency_cm-1": 160, "symmetry": "Eu", "relative_intensity": null, "raman_active": false, "kinetic_energy": "In 84%"}, {"frequency_cm-1": 160, "symmetry": "T2g", "relative_intensity": null, "raman_active": true, "kinetic_energy": "Ca 87%"}, {"frequency_cm-1": 165, "symmetry": "Eg", "relative_intensity": null, "raman_active": true, "kinetic_energy": "Ca 45%, O 35%, Si 20%"}, {"frequency_cm-1": 166, "symmetry": "T1g", "relative_intensity": null, "raman_active": false, "kinetic_energy": "Ca 87%"}, {"frequency_cm-1": 170, "symmetry": "T1u", "relative_intensity": 2, "raman_active": false, "kinetic_energy": "Ca 39%, In 29%, O 23%"}, {"frequency_cm-1": 173, "symmetry": "A1u", "relative_intensity": null, "raman_active": false, "kinetic_energy": "In 91%"}, {"frequency_cm-1": 173, "symmetry": "T1g", "relative_intensity": null, "raman_active": false, "kinetic_energy": "Ca 80%, O 16%"}, {"frequency_cm-1": 189, "symmetry": "T1u", "relative_intensity": 7, "raman_active": false, "kinetic_energy": "Ca 76%"}, {"frequency_cm-1": 198, "symmetry": "T1u", "relative_intensity": 0, "raman_active": false, "kinetic_energy": "Ca 37%, In 29%, O 22%"}, {"frequency_cm-1": 199, "symmetry": "T2u", "relative_intensity": null, "raman_active": false, "kinetic_energy": "Ca 57%, In 28%"}, {"frequency_cm-1": 208, "symmetry": "T1g", "relative_intensity": null, "raman_active": false, "kinetic_energy": "O 62%, Si 24%", "motion": "shifts SiO₄ groups"}, {"frequency_cm-1": 210, "symmetry": "T2g", "relative_intensity": null, "raman_active": true, "kinetic_energy": "O 67%, Si 21%", "motion": "shifts SiO₄ groups"}, {"frequency_cm-1": 226, "symmetry": "T2g", "relative_intensity": null, "raman_active": true, "kinetic_energy": "O 48%, Ca 40%"}, {"frequency_cm-1": 239, "symmetry": "T2u", "relative_intensity": null, "raman_active": false, "kinetic_energy": "O 46%, Ca 38%"}, {"frequency_cm-1": 240, "symmetry": "T1u", "relative_intensity": 0, "raman_active": false, "kinetic_energy": "O 49%, Ca 22%, In 21%"}, {"frequency_cm-1": 243, "symmetry": "Eu", "relative_intensity": null, "raman_active": false, "kinetic_energy": "O 60%, Si 17%", "motion": "shifts SiO₄ groups"}, {"frequency_cm-1": 247, "symmetry": "T2g", "relative_intensity": null, "raman_active": true, "kinetic_energy": "Ca 49%, O 37%"}, {"frequency_cm-1": 251, "symmetry": "T2u", "relative_intensity": null, "raman_active": false, "kinetic_energy": "O 55%, Ca 23%, Si 21%"}, {"frequency_cm-1": 251, "symmetry": "T1u", "relative_intensity": 42, "raman_active": false, "kinetic_energy": "O 61%, In 22%"}, {"frequency_cm-1": 252, "symmetry": "T1g", "relative_intensity": null, "raman_active": false, "kinetic_energy": "O 62%, Si 23%", "motion": "shifts SiO₄ groups"}, {"frequency_cm-1": 259, "symmetry": "A2u", "relative_intensity": null, "raman_active": false, "kinetic_energy": "Ca 81%, O 19%"}, {"frequency_cm-1": 269, "symmetry": "T1g", "relative_intensity": null, "raman_active": false, "kinetic_energy": "Ca 75%, O 23%"}, {"frequency_cm-1": 281, "symmetry": "Eu", "relative_intensity": null, "raman_active": false, "kinetic_energy": "Ca 69%, O 22%"}, {"frequency_cm-1": 289, "symmetry": "T1g", "relative_intensity": null, "raman_active": false, "kinetic_energy": "O 81%", "motion": "turns SiO₄ groups"}, {"frequency_cm-1": 294, "symmetry": "T2g", "relative_intensity": null, "raman_active": true, "kinetic_energy": "O 69%, Si 29%", "motion": "shifts SiO₄ groups"}, {"frequency_cm-1": 296, "symmetry": "Eg", "relative_intensity": null, "raman_active": true, "kinetic_energy": "O 100%", "motion": "turns SiO₄ groups"}, {"frequency_cm-1": 296, "symmetry": "T2u", "relative_intensity": null, "raman_active": false, "kinetic_energy": "O 46%, Ca 25%, Si 19%"}, {"frequency_cm-1": 300, "symmetry": "A2g", "relative_intensity": null, "raman_active": false, "kinetic_energy": "Ca 55%, O 39%"}, {"frequency_cm-1": 304, "symmetry": "T1u", "relative_intensity": 6, "raman_active": false, "kinetic_energy": "O 61%, Ca 19%"}, {"frequency_cm-1": 306, "symmetry": "A1u", "relative_intensity": null, "raman_active": false, "kinetic_energy": "O 62%, Si 38%", "motion": "shifts SiO₄ groups"}, {"frequency_cm-1": 307, "symmetry": "A2u", "relative_intensity": null, "raman_active": false, "kinetic_energy": "O 56%, In 35%"}, {"frequency_cm-1": 308, "symmetry": "T2g", "relative_intensity": null, "raman_active": true, "kinetic_energy": "O 68%, Si 25%"}, {"frequency_cm-1": 317, "symmetry": "T1u", "relative_intensity": 42, "raman_active": false, "kinetic_energy": "O 66%, Ca 22%"}, {"frequency_cm-1": 320, "symmetry": "Eg", "relative_intensity": null, "raman_active": true, "kinetic_energy": "Ca 53%, O 39%"}, {"frequency_cm-1": 321, "symmetry": "T1g", "relative_intensity": null, "raman_active": false, "kinetic_energy": "O 83%", "motion": "turns SiO₄ groups"}, {"frequency_cm-1": 328, "symmetry": "T1g", "relative_intensity": null, "raman_active": false, "kinetic_energy": "O 90%", "motion": "turns SiO₄ groups"}, {"frequency_cm-1": 332, "symmetry": "T2u", "relative_intensity": null, "raman_active": false, "kinetic_energy": "O 82%, In 16%", "motion": "turns SiO₄ groups"}, {"frequency_cm-1": 333, "symmetry": "T1u", "relative_intensity": 5, "raman_active": false, "kinetic_energy": "O 56%, Ca 20%, Si 16%"}, {"frequency_cm-1": 351, "symmetry": "T2g", "relative_intensity": null, "raman_active": true, "kinetic_energy": "O 94%", "motion": "turns SiO₄ groups"}, {"frequency_cm-1": 355, "symmetry": "T2u", "relative_intensity": null, "raman_active": false, "kinetic_energy": "O 82%", "motion": "turns SiO₄ groups"}, {"frequency_cm-1": 362, "symmetry": "Eg", "relative_intensity": null, "raman_active": true, "kinetic_energy": "O 100%", "motion": "bends SiO₄ groups"}, {"frequency_cm-1": 364, "symmetry": "Eu", "relative_intensity": null, "raman_active": false, "kinetic_energy": "O 84%", "motion": "bends SiO₄ groups"}, {"frequency_cm-1": 364, "symmetry": "T2u", "relative_intensity": null, "raman_active": false, "kinetic_energy": "O 73%, Si 16%"}, {"frequency_cm-1": 367, "symmetry": "A1g", "relative_intensity": null, "raman_active": true, "kinetic_energy": "O 100%", "motion": "turns SiO₄ groups"}, {"frequency_cm-1": 395, "symmetry": "A2u", "relative_intensity": null, "raman_active": false, "kinetic_energy": "O 96%", "motion": "bends SiO₄ groups"}, {"frequency_cm-1": 402, "symmetry": "Eu", "relative_intensity": null, "raman_active": false, "kinetic_energy": "O 90%", "motion": "stretches In–O"}, {"frequency_cm-1": 416, "symmetry": "A1u", "relative_intensity": null, "raman_active": false, "kinetic_energy": "O 92%", "motion": "bends SiO₄ groups"}, {"frequency_cm-1": 417, "symmetry": "A2g", "relative_intensity": null, "raman_active": false, "kinetic_energy": "O 95%", "motion": "bends SiO₄ groups"}, {"frequency_cm-1": 422, "symmetry": "T1u", "relative_intensity": 6, "raman_active": false, "kinetic_energy": "O 96%", "motion": "bends SiO₄ groups"}, {"frequency_cm-1": 432, "symmetry": "T2g", "relative_intensity": null, "raman_active": true, "kinetic_energy": "O 95%", "motion": "bends SiO₄ groups"}, {"frequency_cm-1": 434, "symmetry": "T1g", "relative_intensity": null, "raman_active": false, "kinetic_energy": "O 96%", "motion": "bends SiO₄ groups"}, {"frequency_cm-1": 460, "symmetry": "T2u", "relative_intensity": null, "raman_active": false, "kinetic_energy": "O 97%", "motion": "bends SiO₄ groups"}, {"frequency_cm-1": 469, "symmetry": "Eg", "relative_intensity": null, "raman_active": true, "kinetic_energy": "O 99%", "motion": "bends SiO₄ groups"}, {"frequency_cm-1": 477, "symmetry": "Eu", "relative_intensity": null, "raman_active": false, "kinetic_energy": "O 96%", "motion": "bends SiO₄ groups"}, {"frequency_cm-1": 482, "symmetry": "T1g", "relative_intensity": null, "raman_active": false, "kinetic_energy": "O 73%, Si 27%", "motion": "bends SiO₄ groups"}, {"frequency_cm-1": 486, "symmetry": "T1u", "relative_intensity": 12, "raman_active": false, "kinetic_energy": "O 71%, Si 24%", "motion": "bends SiO₄ groups"}, {"frequency_cm-1": 494, "symmetry": "A1g", "relative_intensity": null, "raman_active": true, "kinetic_energy": "O 100%", "motion": "bends SiO₄ groups"}, {"frequency_cm-1": 496, "symmetry": "T2g", "relative_intensity": null, "raman_active": true, "kinetic_energy": "O 75%, Si 25%", "motion": "bends SiO₄ groups"}, {"frequency_cm-1": 504, "symmetry": "T1u", "relative_intensity": 13, "raman_active": false, "kinetic_energy": "O 72%, Si 24%", "motion": "bends SiO₄ groups"}, {"frequency_cm-1": 533, "symmetry": "T1g", "relative_intensity": null, "raman_active": false, "kinetic_energy": "O 87%", "motion": "bends SiO₄ groups"}, {"frequency_cm-1": 537, "symmetry": "A2g", "relative_intensity": null, "raman_active": false, "kinetic_energy": "O 65%, Si 35%", "motion": "bends SiO₄ groups"}, {"frequency_cm-1": 543, "symmetry": "T2u", "relative_intensity": null, "raman_active": false, "kinetic_energy": "O 83%", "motion": "bends SiO₄ groups"}, {"frequency_cm-1": 546, "symmetry": "T2g", "relative_intensity": null, "raman_active": true, "kinetic_energy": "O 89%", "motion": "bends SiO₄ groups"}, {"frequency_cm-1": 554, "symmetry": "T2u", "relative_intensity": null, "raman_active": false, "kinetic_energy": "O 83%", "motion": "bends SiO₄ groups"}, {"frequency_cm-1": 570, "symmetry": "Eg", "relative_intensity": null, "raman_active": true, "kinetic_energy": "O 75%, Si 23%", "motion": "bends SiO₄ groups"}, {"frequency_cm-1": 578, "symmetry": "T1u", "relative_intensity": 2, "raman_active": false, "kinetic_energy": "O 73%, Si 22%", "motion": "bends SiO₄ groups"}, {"frequency_cm-1": 578, "symmetry": "Eu", "relative_intensity": null, "raman_active": false, "kinetic_energy": "O 72%, Si 24%", "motion": "bends SiO₄ groups"}, {"frequency_cm-1": 589, "symmetry": "T2g", "relative_intensity": null, "raman_active": true, "kinetic_energy": "O 80%, Si 20%", "motion": "bends SiO₄ groups"}, {"frequency_cm-1": 608, "symmetry": "A1u", "relative_intensity": null, "raman_active": false, "kinetic_energy": "O 82%", "motion": "bends SiO₄ groups"}, {"frequency_cm-1": 808, "symmetry": "T1g", "relative_intensity": null, "raman_active": false, "kinetic_energy": "O 59%, Si 41%", "motion": "stretches Si–O antisymmetrically"}, {"frequency_cm-1": 822, "symmetry": "T2g", "relative_intensity": null, "raman_active": true, "kinetic_energy": "O 55%, Si 45%", "motion": "stretches Si–O antisymmetrically"}, {"frequency_cm-1": 825, "symmetry": "Eg", "relative_intensity": null, "raman_active": true, "kinetic_energy": "O 100%", "motion": "stretches Si–O symmetrically"}, {"frequency_cm-1": 826, "symmetry": "T2u", "relative_intensity": null, "raman_active": false, "kinetic_energy": "O 82%, Si 17%", "motion": "stretches Si–O"}, {"frequency_cm-1": 827, "symmetry": "T1u", "relative_intensity": 100, "raman_active": false, "kinetic_energy": "O 58%, Si 42%", "motion": "stretches Si–O antisymmetrically"}, {"frequency_cm-1": 836, "symmetry": "T1g", "relative_intensity": null, "raman_active": false, "kinetic_energy": "O 96%", "motion": "stretches Si–O symmetrically"}, {"frequency_cm-1": 837, "symmetry": "A2u", "relative_intensity": null, "raman_active": false, "kinetic_energy": "O 99%", "motion": "stretches Si–O symmetrically"}, {"frequency_cm-1": 841, "symmetry": "T1u", "relative_intensity": 21, "raman_active": false, "kinetic_energy": "O 60%, Si 40%", "motion": "stretches Si–O antisymmetrically"}, {"frequency_cm-1": 844, "symmetry": "Eu", "relative_intensity": null, "raman_active": false, "kinetic_energy": "O 98%", "motion": "stretches Si–O symmetrically"}, {"frequency_cm-1": 847, "symmetry": "T2g", "relative_intensity": null, "raman_active": true, "kinetic_energy": "O 56%, Si 44%", "motion": "stretches Si–O antisymmetrically"}, {"frequency_cm-1": 856, "symmetry": "T2u", "relative_intensity": null, "raman_active": false, "kinetic_energy": "O 69%, Si 30%", "motion": "stretches Si–O"}, {"frequency_cm-1": 856, "symmetry": "A1g", "relative_intensity": null, "raman_active": true, "kinetic_energy": "O 100%", "motion": "stretches Si–O symmetrically"}, {"frequency_cm-1": 870, "symmetry": "T2u", "relative_intensity": null, "raman_active": false, "kinetic_energy": "O 62%, Si 38%", "motion": "stretches Si–O antisymmetrically"}, {"frequency_cm-1": 881, "symmetry": "Eg", "relative_intensity": null, "raman_active": true, "kinetic_energy": "O 53%, Si 47%", "motion": "stretches Si–O antisymmetrically"}, {"frequency_cm-1": 886, "symmetry": "Eu", "relative_intensity": null, "raman_active": false, "kinetic_energy": "O 54%, Si 46%", "motion": "stretches Si–O antisymmetrically"}, {"frequency_cm-1": 897, "symmetry": "T1u", "relative_intensity": 60, "raman_active": false, "kinetic_energy": "O 55%, Si 44%", "motion": "stretches Si–O antisymmetrically"}, {"frequency_cm-1": 901, "symmetry": "T1g", "relative_intensity": null, "raman_active": false, "kinetic_energy": "O 63%, Si 37%", "motion": "stretches Si–O antisymmetrically"}, {"frequency_cm-1": 958, "symmetry": "A1u", "relative_intensity": null, "raman_active": false, "kinetic_energy": "O 55%, Si 45%", "motion": "stretches Si–O antisymmetrically"}, {"frequency_cm-1": 959, "symmetry": "A2g", "relative_intensity": null, "raman_active": false, "kinetic_energy": "O 60%, Si 40%", "motion": "stretches Si–O antisymmetrically"}, {"frequency_cm-1": 984, "symmetry": "T2g", "relative_intensity": null, "raman_active": true, "kinetic_energy": "O 58%, Si 41%", "motion": "stretches Si–O antisymmetrically"}]}, "structure": {"cell": {"a": 12.331}, "sites": [["Ca", "24c", 0.125, 0, 0.25], ["In", "16a", 0, 0, 0], ["Si", "24d", 0.375, 0, 0.25], ["O", "96h", 0.0404, 0.0528, 0.6611]], "relaxed_in": "r²SCAN", "starting_structure": "a calculated one from the Materials Project"}, "ground_state": {"method": "r²SCAN", "program": "dft", "energy_above_hull_meV_per_atom": 0, "magnetic_order": "none"}, "notes_on_the_results": {"notes": ["The Born charges, as means over directions and each element's atoms, are 2.43 for Ca, 3.33 for In, 3.22 for Si and −1.97 for O. A line's dipole needn't follow from the mean Born charges, since their principal values run from −2.63 to −1.60 for O. A flat surface's strongest phonon polariton, at which the permittivity is −1, lies at 952 cm⁻¹, and most of its motion is that of lines of higher frequency than the one at 827 cm⁻¹."]}, "run_times": {"this_property": ["r²SCAN DFPT Γ-point phonons, permittivity and Born charges with their ground state (80 atoms, 3×3×3 k-mesh, further k-points of its own for the field's response): 5.4 min on 16 vCPUs (AMD EPYC)."]}}